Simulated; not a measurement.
{"formula": "K3NaSn3Se8", "space_group": "P4/nbm", "property": "relaxed structure and ground state", "method": {"name": "vdW-DF-cx", "program": "VASP 6.6.1", "in_general": "The crystal is relaxed with density functional theory in VASP, a plane-wave PAW code, using vdW-DF-cx, a nonlocal van der Waals functional, with spin. DFT starts from a learned potential's guess (PET-MAD or PET-OMat) where that lies near the starting structure, and from the starting structure too where the guess goes far. A few collinear magnetic orders are tried wherever a moment survives, and the relaxation keeps the starting symmetry unless such an order lowers it. All this is at 0 K, for perfectly ordered crystals, without zero-point energy, spin–orbit coupling or a Hubbard U. VASP gives the energies, forces and stresses, and our own optimiser moves the atoms and the cell, with the stress corrected for the finite cutoff."}, "values": {"volume_Å3_per_atom": 29.96, "density_g_per_cm3": 4.17, "formation_energy_eV_per_atom": -0.766, "band_gap_eV": 1.38, "least_direct_gap_eV": 1.38, "magnetic_order": "none"}, "structure": {"origin_choice": 2, "cell": {"a": 8.085, "c": 13.75}, "sites": [["K", "2a", 0.25, 0.25, 0], ["K", "4g", 0.25, 0.25, 0.2752], ["Na", "2c", 0.75, 0.25, 0], ["Sn", "2d", 0.75, 0.25, 0.5], ["Sn", "4h", 0.75, 0.25, 0.2451], ["Se", "8m", 0.0642, 0.9358, 0.1462], ["Se", "8m", 0.0814, 0.9186, 0.6233]], "relaxed_in": "vdW-DF-cx", "starting_structure": "a measured one from the Crystallography Open Database", "before_relaxation": {"space_group": "P4/nbm", "origin_choice": 2, "cell": {"a": 8.121, "c": 13.672}, "sites": [["K", "2a", 0.25, 0.25, 0], ["K", "4g", 0.25, 0.25, 0.2773], ["Na", "2c", 0.75, 0.25, 0], ["Sn", "2d", 0.75, 0.25, 0.5], ["Sn", "4h", 0.75, 0.25, 0.2458], ["Se", "8m", 0.0689, 0.9311, 0.1473], ["Se", "8m", 0.0858, 0.9142, 0.622]]}}, "measured": ["Measured at an unlisted temperature: a = 8.121 Å and c = 13.672 Å (Chen et al., Acta Crystallographica C, 2000; COD 2011406). The relaxed volume is 0.3% smaller. In the measured cell, the relaxed fractional coordinates put every atom within 0.06 Å of its measured place."], "notes_on_the_results": {"notes": ["Relaxed K₃NaSn₃Se₈: space group P4/nbm, 30 atoms in the primitive cell, 29.96 Å³ per atom, 4.17 g/cm³", "Neighbours: K1 has 8 Se at 3.57 Å. K2 has 8 Se (4 at 3.31 and 4 at 3.44 Å). Na has 4 Se at 2.92 Å [NaSe₄ tetrahedron, angles 93 to 118°]. Sn1 and Sn2 have 4 Se at 2.52 to 2.64 Å [SnSe₄ tetrahedron, angles 94 to 116°]. Se1 has 1 Sn at 2.52 Å, 1 Na at 2.92 Å and 4 K (2 at 3.44 and 2 at 3.57 Å). Se2 has 2 Sn at 2.57 and 2.64 Å (85° apart) and 2 K at 3.31 Å. The shortest Na–Sn distance is 3.37 Å, Sn–Sn 3.50 Å and K–K 3.78 Å.", "Formation energy: −0.766 eV per atom, from bcc K (space group Im-3m), bcc Na (space group Im-3m), white Sn (space group I4_1/amd; vdW-DF-cx puts this form 56 meV per atom lower than grey Sn) and trigonal Se (space group P3_121).", "Magnetism: no moments survive from a start with parallel spins.", "Band gap (vdW-DF-cx): 1.38 eV, direct, at Γ."]}, "run_times": {"this_calculation": ["The learned potential PET-MAD, first guess at the structure, which DFT may not use (30 atoms): 18 s on 4 vCPUs (AMD EPYC).", "VASP, vdW-DF-cx single point, 2 runs (30 atoms): 3.9 min (8 k-points, spin-polarised, light settings) and 5.2 min (36 k-points) on 32 vCPUs (AMD EPYC).", "The learned potential PET-OMat, finite-difference Hessian to precondition DFT's relaxation (30 atoms): 17 s on 4 vCPUs (AMD EPYC).", "VASP, vdW-DF-cx relaxation (30 atoms, 8 k-points, 4 steps): 9.0 min on 32 vCPUs (AMD EPYC).", "VASP, vdW-DF-cx single point with band energies (30 atoms, 18 k-points, bands at 69 k-points): 20 min on 32 vCPUs (AMD EPYC).", "Together these used 20 vCPU-hours."]}}